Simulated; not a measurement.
{"material": "amorphous SiO₂/largely crystalline HfO₂ with an oxide layer of V, at 3.6×10¹⁴ cations/cm²", "family": "thinner and thicker dipole layers between amorphous silica and largely crystalline hafnia", "design": {"dopant": "V", "codopant": null, "share": 50, "cations": 4}, "added_cations_1e14_per_cm2": {"V": 3.63}, "method": "Learned potentials made this structure. NEP89 quenched the two films, and PET-MAD relaxed them, and then, with every mass set to 25 u, melted the middle of the stack at 5000 K, held it at 3200 K for 4.5 ps, cooled it to 1400 K in 9 ps and then to 100 K, and relaxed it. r²SCAN at 500 eV (PAW, Γ point, dipole correction) then relaxed it for up to 12 steps, towards 0.12 eV/Å. Atoms tagged 0 stayed where the potentials put them, and those tagged 2 moved as one body. The undoped stacks' and crystalline oxides' values were calculated beforehand in the DFT code, with the same PAW files. A threshold shift is the vacuum step of a blank, which is the same stack with a layer of HfO₂, less this stack's. The blank's layer has as many cations as this one. What HSE06 adds to the blank is taken from a blank with eight. No cell was tested for whether bonds still join the silica to the hafnia.", "check_against_measurements": "At this dose the method failed its check. With La, Al and Y, mean shifts from the blank were 0.165 V off, where predicting no shift gives 0.166, though the three came out in the measured order. From the stack with no layer, which wasn't the check's zero, they were 0.05 V off. The measured values were interpolated or scaled from other doses, and the other elements and quantities are unchecked at this one. No measured shift was compared for V.", "limits": "There is no silicon channel, gate metal or fixed charge, and the layer was put at the interface by hand. The potentials have no explicit long-range electrostatics. PET-MAD's energies favour large dipoles more than r²SCAN's do, so it probably exaggerates differences between layers. The slab's free faces can set its gap. The melt's height is fixed by an assumed volume for each oxide, which the added thickness mostly repeats.", "note": "This is one small glass. Its step scatters from glass to glass by 0.6 to 1.2 V, depending on the layer, so only the mean of many is a prediction. A state's shares are as the DFT code divides it among the atoms, and another division would give other shares.", "zero_of_the_shifts": "The blank only adds HfO₂ to HfO₂, which should shift nothing, yet its vacuum step lies 0.21 ± 0.05 V from that of the stack with no layer, for an unknown cause. So the zero of these shifts is unsure by about that much, and those from the blank were mostly more negative than the measured ones. This layer's mean shift is negative from the blank and positive from the stack with no layer, so the calculation doesn't show which way it moves a threshold.", "threshold_shift_of_all_cells_V": {"mean": -0.183, "standard_error": 0.064, "cells": 127, "mean_from_the_stack_with_no_layer": 0.032}, "r2SCAN": {"vacuum_step_hafnia_less_silica_eV": -0.799, "slab_gap_eV": 1.502, "highest_filled_state_shares": {"O": 0.96, "Si": 0.0, "Hf": 0.04, "V": 0.0}, "lowest_empty_state_shares": {"O": 0.25, "Si": 0.01, "Hf": 0.01, "V": 0.73}, "threshold_shift_V": -0.008, "largest_force_left_eV_per_angstrom": 0.111, "dopants": {"V": {"effective_coordination_number": 3.94, "oxygen_bond_angstrom": 1.722, "share_of_its_oxygens_on_Si": 0.06, "share_of_its_oxygens_on_Hf": 0.94}}, "Si_O_Si_bridges": 46, "oxygens_on_one_Si": 4, "O_O_bonds": 0}, "HSE06_on_that_structure": {"vacuum_step_hafnia_less_silica_eV": -0.872, "slab_gap_eV": 2.709}, "structure_from_the_learned_potentials": {"cell_angstrom": [10.5, 10.5, 28.0], "elements": "O Si Si O O Si Si O O Si O O Si O O O O O Si O O O O O O O O O Si O O Si O O O Si Si O O O Si O O O Si O O Si O O Si Si Si O Si O O O O Si O O Si Si Si O Si Si O O O O Hf Hf O Hf Hf O O O Hf Hf O O O O O O O O O O Hf O O O Hf Hf Hf O O O O O O Hf O Hf O O O O O O O O O Hf Hf Hf O O O Hf O O O Hf O O Hf Hf Hf O O Hf O O Hf O O Hf O Hf V O V O O O V O O V O O O O", "tags": "10001011111010010011000010101010111011110000100001011100011010100010011012111211221212221212222112122111222112121122222121111112121121222211112211111111111111", "positions_angstrom": [[10.463, 10.359, 10.016], [2.773, 7.508, 5.918], [5.548, 6.995, 6.723], [3.584, 1.217, 7.664], [1.288, 3.808, 10.232], [3.217, 6.475, 8.429], [10.497, 4.763, 10.328], [3.27, 4.41, 14.606], [4.515, 10.39, 9.764], [4.963, 9.453, 11.012], [8.4, 2.455, 9.046], [2.497, 7.604, 7.518], [1.695, 2.456, 10.996], [8.548, 8.969, 5.761], [0.393, 4.509, 6.497], [4.413, 1.2, 14.093], [6.854, 7.806, 7.235], [10.115, 5.268, 8.86], [3.83, 1.282, 9.257], [3.833, 9.472, 12.17], [9.142, 8.653, 8.331], [6.147, 5.694, 5.961], [2.276, 0.732, 5.531], [8.913, 0.657, 7.298], [6.157, 6.093, 12.336], [10.33, 0.14, 5.153], [0.275, 1.843, 11.519], [8.212, 4.478, 7.204], [10.35, 0.301, 11.575], [4.796, 1.503, 5.381], [9.244, 4.038, 11.038], [2.027, 4.667, 6.451], [2.774, 6.76, 9.957], [6.708, 5.803, 15.652], [4.72, 2.567, 9.739], [0.05, 9.358, 8.751], [5.393, 4.017, 9.455], [2.376, 1.426, 9.949], [6.246, 10.107, 11.771], [3.725, 6.818, 12.494], [6.69, 4.342, 6.662], [7.545, 0.778, 5.037], [4.416, 7.71, 5.766], [2.776, 3.269, 6.041], [7.482, 0.445, 11.204], [5.593, 3.934, 7.804], [2.401, 5.958, 5.483], [9.656, 5.201, 7.313], [9.346, 6.672, 6.702], [7.438, 2.051, 11.444], [8.824, 0.057, 5.766], [4.91, 6.447, 11.377], [1.364, 7.253, 10.606], [0.749, 8.083, 9.418], [1.202, 10.078, 5.858], [2.55, 5.073, 7.939], [4.798, 6.534, 8.083], [0.412, 6.075, 11.15], [4.628, 5.193, 10.317], [6.364, 1.635, 5.794], [6.858, 4.222, 10.083], [6.475, 1.238, 7.376], [8.017, 3.195, 10.448], [3.366, 1.736, 6.148], [7.773, 1.135, 8.36], [0.888, 9.844, 7.449], [2.953, 8.236, 12.775], [8.456, 7.984, 7.026], [6.737, 3.186, 5.549], [5.22, 8.313, 14.563], [7.484, 0.139, 9.599], [1.851, 8.677, 5.265], [2.816, 2.388, 14.141], [4.579, 2.164, 22.537], [2.96, 4.597, 19.378], [2.409, 0.704, 17.469], [1.183, 8.527, 18.765], [2.828, 1.016, 22.961], [2.222, 0.554, 15.28], [9.588, 4.571, 16.512], [2.825, 10.082, 21.434], [6.331, 10.08, 21.432], [2.68, 2.687, 12.226], [4.578, 3.417, 20.955], [1.147, 9.71, 17.195], [6.33, 8.707, 22.902], [9.828, 8.706, 22.913], [8.089, 8.669, 20.95], [7.972, 8.208, 13.932], [2.826, 6.268, 22.962], [2.923, 2.11, 18.902], [4.578, 0.692, 21.146], [9.826, 4.826, 21.438], [8.078, 5.945, 21.142], [6.329, 1.015, 22.96], [10.462, 8.636, 14.904], [6.37, 5.861, 17.582], [4.578, 7.415, 22.534], [10.069, 2.603, 15.936], [1.07, 8.669, 20.95], [8.081, 3.419, 20.953], [5.892, 7.643, 18.101], [6.25, 9.886, 19.341], [4.579, 4.758, 17.228], [1.077, 0.696, 21.145], [2.825, 4.828, 21.44], [4.577, 5.942, 21.147], [7.973, 9.049, 18.722], [0.858, 2.843, 14.568], [6.33, 3.457, 22.908], [2.711, 10.043, 19.271], [8.08, 0.696, 21.142], [7.975, 2.462, 15.996], [6.163, 4.649, 19.244], [1.077, 3.418, 20.958], [2.824, 8.708, 22.902], [6.328, 6.267, 22.961], [8.08, 2.162, 22.536], [6.328, 4.829, 21.437], [4.625, 3.377, 18.892], [4.579, 8.667, 20.95], [0.67, 2.069, 17.518], [9.919, 0.553, 15.169], [6.5, 6.959, 14.089], [8.092, 0.446, 17.712], [0.267, 6.957, 17.793], [5.765, 2.074, 17.761], [8.08, 7.415, 22.533], [1.728, 4.592, 17.068], [9.824, 3.455, 22.912], [8.449, 9.491, 15.283], [1.398, 3.485, 18.876], [1.075, 7.416, 22.534], [8.238, 6.308, 18.309], [9.825, 6.263, 22.962], [9.828, 10.077, 21.436], [9.828, 1.012, 22.963], [1.076, 5.943, 21.146], [4.429, 8.843, 18.779], [6.604, 0.105, 15.562], [2.612, 8.806, 14.262], [4.283, 9.988, 15.0], [2.828, 3.457, 22.913], [1.077, 2.162, 22.54], [3.187, 4.252, 16.273], [3.286, 2.557, 16.37], [6.996, 1.33, 16.796], [8.259, 8.458, 16.851], [5.222, 7.894, 10.615], [4.108, 10.051, 17.028], [9.725, 5.639, 17.838], [2.953, 7.57, 18.632], [0.726, 10.302, 12.884], [0.823, 9.993, 14.609], [1.599, 8.151, 11.908], [10.156, 4.622, 19.201], [9.821, 9.503, 19.313], [8.821, 10.466, 11.989]]}, "structure_after_r2SCAN": {"cell_angstrom": [10.5, 10.5, 28.0], "elements": "O Si Si O O Si Si O O Si O O Si O O O O O Si O O O O O O O O O Si O O Si O O O Si Si O O O Si O O O Si O O Si O O Si Si Si O Si O O O O Si O O Si Si Si O Si Si O O O O Hf Hf O Hf Hf O O O Hf Hf O O O O O O O O O O Hf O O O Hf Hf Hf O O O O O O Hf O Hf O O O O O O O O O Hf Hf Hf O O O Hf O O O Hf O O Hf Hf Hf O O Hf O O Hf O O Hf O Hf V O V O O O V O O V O O O O", "tags": "10001011111010010011000010101010111011110000100001011100011010100010011012111211221212221212222112122111222112121122222121111112121121222211112211111111111111", "positions_angstrom": [[10.47, 10.378, 10.001], [2.773, 7.508, 5.918], [5.548, 6.995, 6.723], [3.584, 1.217, 7.664], [1.29, 3.73, 10.184], [3.217, 6.475, 8.429], [10.52, 4.711, 10.305], [3.44, 4.297, 14.568], [4.57, 10.349, 9.712], [5.016, 9.404, 10.958], [8.409, 2.448, 9.043], [2.497, 7.604, 7.518], [1.735, 2.408, 10.99], [8.548, 8.969, 5.761], [0.393, 4.509, 6.497], [4.578, 1.083, 14.017], [6.854, 7.806, 7.235], [10.115, 5.268, 8.86], [3.854, 1.241, 9.252], [3.851, 9.397, 12.077], [9.142, 8.653, 8.331], [6.147, 5.694, 5.961], [2.276, 0.732, 5.531], [8.913, 0.657, 7.298], [6.264, 6.03, 12.256], [10.33, 0.14, 5.153], [0.324, 1.808, 11.549], [8.212, 4.478, 7.204], [10.398, 0.265, 11.581], [4.796, 1.503, 5.381], [9.266, 4.004, 11.035], [2.027, 4.667, 6.451], [2.782, 6.761, 9.95], [6.847, 5.726, 15.602], [4.736, 2.528, 9.732], [0.05, 9.358, 8.751], [5.403, 3.98, 9.45], [2.406, 1.348, 9.962], [6.28, 10.064, 11.749], [3.818, 6.751, 12.44], [6.69, 4.342, 6.662], [7.545, 0.778, 5.037], [4.416, 7.71, 5.766], [2.776, 3.269, 6.041], [7.523, 0.408, 11.209], [5.593, 3.934, 7.804], [2.401, 5.958, 5.483], [9.656, 5.201, 7.313], [9.346, 6.672, 6.702], [7.48, 2.014, 11.456], [8.824, 0.057, 5.766], [5.003, 6.408, 11.332], [1.372, 7.22, 10.615], [0.737, 8.091, 9.464], [1.202, 10.078, 5.858], [2.55, 5.073, 7.939], [4.798, 6.534, 8.083], [0.455, 6.007, 11.136], [4.646, 5.171, 10.283], [6.364, 1.635, 5.794], [6.86, 4.175, 10.096], [6.475, 1.238, 7.376], [8.033, 3.166, 10.456], [3.366, 1.736, 6.148], [7.773, 1.135, 8.36], [0.888, 9.844, 7.449], [3.035, 8.147, 12.737], [8.456, 7.984, 7.026], [6.737, 3.186, 5.549], [5.369, 8.206, 14.442], [7.515, 0.132, 9.597], [1.851, 8.677, 5.265], [2.988, 2.29, 14.092], [4.822, 2.015, 22.505], [3.188, 4.445, 19.341], [2.613, 0.556, 17.425], [1.43, 8.373, 18.73], [3.071, 0.866, 22.929], [2.409, 0.43, 15.235], [9.815, 4.423, 16.468], [3.069, 9.932, 21.402], [6.574, 9.931, 21.4], [2.754, 2.652, 12.186], [4.821, 3.268, 20.923], [1.377, 9.544, 17.152], [6.574, 8.558, 22.87], [10.072, 8.557, 22.881], [8.332, 8.52, 20.918], [8.134, 8.098, 13.911], [3.069, 6.119, 22.93], [3.162, 1.97, 18.844], [4.822, 0.543, 21.114], [10.069, 4.677, 21.406], [8.321, 5.796, 21.11], [6.572, 0.866, 22.928], [10.643, 8.497, 14.848], [6.582, 5.724, 17.545], [4.821, 7.265, 22.502], [10.27, 2.463, 15.922], [1.313, 8.519, 20.918], [8.324, 3.27, 20.921], [6.097, 7.498, 18.052], [6.487, 9.751, 19.305], [4.792, 4.608, 17.195], [1.32, 0.546, 21.113], [3.068, 4.678, 21.408], [4.82, 5.793, 21.115], [8.229, 8.968, 18.702], [1.033, 2.686, 14.539], [6.573, 3.307, 22.876], [2.938, 9.913, 19.235], [8.323, 0.546, 21.11], [8.171, 2.324, 15.913], [6.386, 4.506, 19.208], [1.32, 3.268, 20.926], [3.067, 8.558, 22.87], [6.571, 6.118, 22.928], [8.323, 2.013, 22.503], [6.571, 4.679, 21.405], [4.853, 3.242, 18.87], [4.822, 8.518, 20.918], [0.882, 1.918, 17.491], [10.121, 0.402, 15.182], [6.661, 6.851, 14.021], [8.324, 0.347, 17.679], [0.489, 6.803, 17.79], [5.976, 1.942, 17.69], [8.323, 7.265, 22.501], [1.933, 4.43, 17.04], [10.067, 3.305, 22.88], [8.641, 9.346, 15.274], [1.629, 3.324, 18.854], [1.318, 7.266, 22.502], [8.459, 6.123, 18.255], [10.068, 6.114, 22.93], [10.072, 9.927, 21.403], [10.071, 0.862, 22.931], [1.319, 5.794, 21.114], [4.666, 8.719, 18.735], [6.798, -0.046, 15.545], [2.754, 8.708, 14.236], [4.466, 9.88, 14.945], [3.071, 3.308, 22.881], [1.32, 2.012, 22.508], [3.395, 4.12, 16.244], [3.483, 2.423, 16.307], [7.211, 1.204, 16.745], [8.496, 8.327, 16.85], [5.306, 7.85, 10.564], [4.322, 9.92, 16.972], [9.953, 5.475, 17.804], [3.192, 7.447, 18.576], [0.812, 10.234, 12.854], [0.998, 9.861, 14.571], [1.631, 8.04, 11.96], [10.382, 4.468, 19.168], [10.075, 9.394, 19.282], [8.867, 10.433, 11.998]]}, "run_times": ["melt and quench of 2 cells with the learned potential PET-MAD, 64 runs (158 atoms): 4,164 to 5,514 s each on 4 vCPUs (AMD EPYC).", "r²SCAN relaxation, 128 runs (158 atoms): 107 to 878 s each on 16 vCPUs (AMD EPYC, Intel Xeon).", "HSE06 single point, 4 runs (158 atoms): 490 to 1,251 s each on 16 vCPUs (AMD EPYC, Intel Xeon)."]}